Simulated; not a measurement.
{"formula": "K2CuCoF6", "space_group": "P4/mmm", "property": "magnetocrystalline anisotropy and orbital moments", "method": {"name": "r²SCAN with spin–orbit coupling, by second variation with a local stand-in for r²SCAN's exchange–correlation kernel in the spins' response", "program": "dft", "known_error": "On 20 ferromagnetic metals in our tests, given their measured structures and orders, it had the measured easy direction for 15 and the anisotropy constant within a factor of two for 10, but another order can reverse its sign."}, "notes": ["These values belong to the calculated collinear order, which may well not be the real one, and another order would have others.", "The finest k-mesh has 2,592 points, with 82 empty bands and a smearing of 0.1 eV.", "In the calculated order, spins are opposed in all of the Co–Cu pairs at 3.99 Å and in none of the Co–Co pairs at 4.06 Å. The real crystal's pattern can be another.", "An element's sites are numbered as they come in the structure.", "The remaining notes are on the crystal's structure and ground state.", "r²SCAN+U can choose the wrong magnetic order, or give one to a crystal that really has none."], "caution": "The crystal's structure or ground state is in some doubt; see the notes after the results.", "structure": {"cell": {"a": 4.064, "c": 7.978}, "sites": [["K", "2g", 0, 0, 0.2439], ["Cu", "1c", 0.5, 0.5, 0], ["Co", "1d", 0.5, 0.5, 0.5], ["F", "2e", 0, 0.5, 0.5], ["F", "2f", 0, 0.5, 0], ["F", "2h", 0.5, 0.5, 0.2457]], "relaxed_in": "r²SCAN+U (U = 2.3 eV on Co)", "starting_structure": "a calculated one, made by putting other elements into a structure from the Materials Project or the Crystallography Open Database and relaxing it with the learned potential PET-OMat"}, "values": {"anisotropy_constant_MJ_per_m3": null}, "ground_state": {"method": "r²SCAN+U", "program": "dft", "energy_above_hull_meV_per_atom": 15, "magnetic_order": "ferrimagnetic"}, "notes_on_the_results": {"notes": ["None of the figures below is given as a value, since it is an oxide or a halide that comes out as a metal, which is often false and then spoils the anisotropy.", "Spin–orbit coupling is added to the collinear state by second variation. In r²SCAN the spin moments within atomic spheres are Cu −0.72, Co 2.61, F1 0.08, F2 −0.06 μB. This calculation leaves out the U, so its moments and gap differ from the ground state's. The net spin moment gives μ₀M = 0.18 T. The magnetic atoms are taken to be those of Cu and Co.", "The easiest direction comes out as [−0.04 −0.04 1]. Spins along [1 −1 0] cost 0.47 meV per magnetic atom more, and along [1 1 0.02], the hardest, 0.48. The barrier between the first two is K = 1.15 MJ/m³, to within about 0.12 from the k-points and their smearing.", "Orbital moments within atomic spheres, in second variation, with the spins along [−0.04 −0.04 1] and then along [1 −1 0], and positive where parallel to the atom's spin: Cu 0.051 and 0.077; Co 0.226 and 0.196; F1 −0.001 and 0.003 μB.", "The remaining notes are on the crystal's structure and ground state.", "The crystal comes out as a metal with its U, which suits insulators: a U favours moments, and an order of charges or orbitals that would open a gap can be missed."]}, "run_times": {"this_property": ["r²SCAN single point with force-theorem magnetic anisotropy, 2 runs (10 atoms, 324 k-points, spin-polarised): 1.7 min and 2.8 min (2,592-point k-mesh for the non-self-consistent bands) on 16 vCPUs (Intel Xeon).", "pymatgen, Ewald sums of magnetic dipoles: 1 s on 4 vCPUs (AMD EPYC).", "Together these used 72 vCPU-minutes."]}}